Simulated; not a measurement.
{"formula": "K6MgS4", "space_group": "P6_3mc", "property": "orbital make-up of the electronic states", "method": {"name": "r²SCAN+rVV10, with Löwdin's projections of the states", "program": "our DFT code", "known_error": "In our tests on 61 crystals, our DFT code and VASP agreed within 0.05 eV on a centre and 1 point on a share nine times in ten, but another choice of orbitals often changes a share by 10 to 60% of itself, and typically moves a centre by 0.1 eV, or by 0.3 for an early metal's d and 0.7 for a metal's p."}, "notes": ["Our DFT code projects the states on free atoms' orbitals, made orthogonal by Löwdin's method, and our own script averages over energy, so counts and shares are approximate.", "A shell's centre is the mean energy of the middle 80% of its filled states, over all its element's atoms, and its marks are the means around their 10% and 90% points. Its count includes its share of the bonds, so a formally empty shell has one too.", "Energies are from the valence-band top, and states are counted down to −17 eV. A shell may have gaps between its marks, so its centre is a mean and needn't be a level. Weight in a distant band can pull a mark far out, and the centre too.", "The shares of the highest filled and the lowest empty state are means over any states that are degenerate with them. Those within 0.3 eV can differ, since a flatter band nearby can outweigh that state.", "The remaining notes are on the crystal's structure and ground state.", "The gap in r²SCAN+rVV10 is typically 20 to 30% too narrow, by our tests."], "caution": "Some of these results are doubtful; see the notes after them.", "values": {"filled_shells": {"K 3p": {"electrons_per_atom": 6.0, "centre_eV": -13.03, "lower_mark_eV": -13.3, "upper_mark_eV": -12.8}, "S 3p": {"electrons_per_atom": 5.4, "centre_eV": -0.57, "lower_mark_eV": -1.5, "upper_mark_eV": -0.1}}, "shares_within_0.3_eV_of_the_valence_band_top_percent": {"S 3p": 96, "the rest": 4}, "shares_within_0.3_eV_of_the_conduction_band_bottom_percent": {"S 3p": 6, "the rest": 94}, "shares_of_the_highest_filled_state_percent": {"S 3p": 98, "the rest": 2}, "shares_of_the_lowest_empty_state_percent": {"S 3p": 1, "the rest": 99}}, "structure": {"cell": {"a": 9.866, "c": 7.593}, "sites": [["K", "6c", 0.1466, 0.8534, 0], ["K", "6c", 0.4712, 0.5288, 0.3186], ["Mg", "2b", "1/3", "2/3", 0.7036], ["S", "2b", "1/3", "2/3", 0.0302], ["S", "6c", 0.1951, 0.8049, 0.6029]], "relaxed_in": "r²SCAN+rVV10", "starting_structure": "a calculated one from the Alexandria database"}, "ground_state": {"method": "r²SCAN+rVV10", "program": "our DFT code", "energy_above_hull_meV_per_atom": 0, "magnetic_order": "none"}, "notes_on_the_results": {"notes": ["The highest energy at which K 3p holds most of the states is −12.77 eV, and the next band begins 2.10 eV above that.", "The rest of the states lies in shells that aren't named, such as most elements' outer s, or in no orbital, as between the atoms. At the conduction-band bottom it is so large that the named shells are a poor description. Most metals' empty p shells aren't projected on, so their neighbours' counts and shares take in part of that weight."]}, "run_times": {"this_property": ["Our DFT code, r²SCAN+rVV10 single point with density of states (22 atoms, 36 k-points, 392-point k-mesh for the density of states): 76 s on 16 vCPUs (Intel Xeon)."]}}